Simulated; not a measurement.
{"formula": "Lu2CBr2", "space_group": "P-3m1", "property": "spin–orbit splittings at the band edges", "method": {"name": "r²SCAN with spin–orbit coupling", "program": "dft", "known_error": "In our tests on 11 semiconductors with no atom heavier than tellurium, r²SCAN's split-off energies were typically 5% under the measured ones (in Carrier and Wei, arXiv:cond-mat/0403409), while its gaps are usually too narrow, and its spin splittings have had only one test against measurement (Sakano et al., arXiv:1205.3005)."}, "notes": ["The bands, and so the gap, were made self-consistent with spin–orbit coupling, with no atom moved.", "The crystal has an inversion, which with time reversal keeps every level twofold, so no band's spins are split."], "caution": "The crystal's structure or ground state is in some doubt; see the notes after the results.", "structure": {"cell": {"a": 3.638, "c": 9.592}, "sites": [["Lu", "2d", "1/3", "2/3", 0.1331], ["C", "1a", 0, 0, 0], ["Br", "2d", "1/3", "2/3", 0.6694]], "relaxed_in": "r²SCAN+rVV10", "starting_structure": "a calculated one from the Alexandria database"}, "values": {"r²SCAN_gap_without_the_coupling_eV": 1.1, "r²SCAN_gap_with_the_coupling_eV": 1.05, "valence_top_at": "Γ", "conduction_bottom_at": "M", "valence_spin_splitting_meV": 0, "valence_spin_splitting_coefficient_α_eV_Å": 0, "conduction_spin_splitting_meV": 0, "conduction_spin_splitting_coefficient_α_eV_Å": 0}, "ground_state": {"method": "r²SCAN+rVV10", "program": "dft", "energy_above_hull_meV_per_atom": 0, "magnetic_order": "none"}, "notes_on_the_results": {"notes": ["Without the coupling, neither edge is a threefold level that lies clear of the other bands, so no split-off energy is given.", "The remaining notes are on the crystal's structure and ground state.", "At its size, the gap in r²SCAN+rVV10 is typically 20 to 40% too narrow, by our tests, and can be under half the real one."]}, "run_times": {"this_property": ["r²SCAN single point, 2 runs (5 atoms): 6 s (144 k-points) and 13 s (400 k-points) on 4 vCPUs (Intel Xeon).", "r²SCAN single point with band energies, 3 runs (5 atoms, 144 k-points): from 6 s (bands at 15 k-points) to 12 s (bands at 99 k-points) on 4 vCPUs (Intel Xeon), summing to 27 s.", "r²SCAN+SOC single point with band energies (5 atoms, 144 k-points, with a search for the band edges over many further k-points): 13 s on 16 vCPUs (Intel Xeon).", "Together these used 6.5 vCPU-minutes."]}}